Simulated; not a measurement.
{"material": "Hf0.75Zr0.25O2 with Mg on 6.25% of the cation sites and compensating vacancies on 3.12% of the O sites, stress-free", "series": ["Fluorite oxides with 2 Mg on cation sites and 2 anion vacancies, in a cell of 32 formula units, stress-free: the host changes", "Hf0.75Zr0.25O2 with 2 X on cation sites and 2 anion vacancies, in a cell of 32 formula units, stress-free: the element X changes", "Hf0.75Zr0.25O2 with n Mg on cation sites and n anion vacancies, in a cell of 32 formula units, stress-free: the number n changes"], "method": "Plane-wave PAW DFT in our DFT code, with static nuclei, in a neutral periodic cell of 32 formula units, Hf23Zr7Mg2O62. Structures were searched with the learned potential PET-MAD, which also proposed the steps, and relaxed on r²SCAN+rVV10's forces at the k-point (¼, ¼, ¼). Values in r²SCAN, PBEsol and LDA are each relaxed again in that functional, on its own lattice, and HSE06's are single points on the r²SCAN+rVV10 structures. Energies, gaps and charges are taken on four k-points that include Γ, after a search for lower electronic states, which also tries spin in the main method, and in the others if the gap is narrow. A gap is between the last filled and the first empty level there, a defect's included. The smooth cutoff is centred at 570 eV, or 510 eV in HSE06. The cell's edges are free and its angles held. The polar phase's long axis is a, its polar and spacer layers alternate along b, and its polar axis is c. Space groups are those of the pure oxides. The starting state was tested for a plateau by relaxing its atoms further, towards 0.001 eV/Å, and then its cell if they moved, and any fall of over 0.5 meV per formula unit was kept. The reversed states and any minimum on a route weren't tested so. The cations are in one fixed quasi-random arrangement. Coordinations are Hoppe's effective ones, with their weighted bond lengths. The dopants' and vacancies' sites aren't searched again in the reversed state, so it can differ in energy. Uniform reversal is a climbing elastic band on which the rows of anions along c are held in step, as is the ions' net shift along a and b. The atoms are otherwise free. A barrier is its top over the starting state. That top wasn't tested for a second unstable direction, so a lower way may lie beside it. The polarisation is half the charge that a reversal moves along c, by Berry phases. Those phases, and the images' and the reversed state's energies, are at (¼, ¼, ¼). The steepest slope is the field along c at which the band's own path would run downhill throughout. Nothing is relaxed in a field, so it only estimates the intrinsic coercive field. Real films switch by nuclei and moving walls, at lower fields. The free path holds no atoms, and its barrier depends on the cell's size. It was searched with PET-MAD, on which its way between the saddles rests. The other methods have only the saddle that is highest in the main one.", "known_errors": ["The checks against measurements give mean differences, for r²SCAN+rVV10 unless another method is named. Our marks were set beforehand. A value's is in brackets, and changes between compositions or stresses have to be within 50% of their size, with 80% going the right way.", "The polarisation by the tetragonal route, against spontaneous ones inferred from Y-doped HfO2 films: 12% off on 3 values (mark 20%). This met our marks.", "That polarisation, against √3 times the remanent one of (111) HfO2 films with Ce, Y or Zr: 2.1 times as large on 5 values (mark 20%); the changes are 46% off; 2 of 2 go the right way. This missed our marks. A remanent value counts only the part of a film that is polar and switches.", "The steepest slope of a uniform reversal's energy against its polarisation, on the route where it's least, against the coercive fields along c of (111) HfO2 films with Ce, Y or Zr: 7.7 times as large on 5 values (mark 50%). This missed our marks. Films switch by nuclei and moving walls.", "Barriers have no measured values. Other dopants weren't checked, nor the effects of vacancies or strain.", "VASP's r²SCAN+rVV10 differs by 4% on 22 barriers (of 74 meV per formula unit on average).", "In undoped crystals, on 24 barriers (of 106 meV per formula unit on average), the differences from the RPA are 5% for r²SCAN+rVV10, 7% for r²SCAN, 5% for PBEsol, 9% for LDA and 12% for HSE06.", "The free path is searched twice, the second time harder, and the lower sound one is kept. ", "Our DFT code warns that the Berry phases' mesh is coarse, but 2×2×4 k-points changed 15 polarisations by 0.3% at most.", "Another quasi-random arrangement of the dopants changed 48 uniform barriers by 11% on average, and 37 meV per formula unit at most."], "starting_state": {"r²SCAN+rVV10": {"a_b_c_A": [5.212, 5.033, 5.068], "volume_per_cation_site_A3": 33.23, "by_element": {"Mg": {"coordination": 5.2, "bond_A": 2.078, "bader_charge_e": 1.77}, "Hf": {"coordination": 6.7, "bond_A": 2.129, "bader_charge_e": 2.73}, "Zr": {"coordination": 6.4, "bond_A": 2.127, "bader_charge_e": 2.68}, "O": {"coordination": 3.4, "bond_A": 2.125, "bader_charge_e": -1.37}}, "mean_anion_shifts_from_fluorite_A": {"tetragonal_along_a": 0.315, "polar_along_c": 0.248, "antipolar_along_c": 0.255}}, "gap_eV": {"r²SCAN+rVV10": 4.19, "HSE06": 5.32}}, "uniform_reversal": {"by the tetragonal structure": {"motion": "The threefold oxygens go back through their fluorite sites, and the same layers end polar.", "barrier_meV_per_formula_unit": {"r²SCAN+rVV10": 39.3, "r²SCAN": 41.8, "PBEsol": 37.5, "LDA": 32.4, "HSE06": 38.0}, "polarisation_uC_per_cm2": {"r²SCAN+rVV10": 46.4, "r²SCAN": 45.3, "PBEsol": 47.0, "LDA": 48.7}, "steepest_slope_as_a_field_there_and_back_MV_per_cm": {"r²SCAN+rVV10": [11.3, 10.9], "r²SCAN": [11.6, 10.6], "PBEsol": [11.6, 10.3], "LDA": [10.3, 9.7]}, "reversed_state's_energy_meV_per_formula_unit": {"r²SCAN+rVV10": 4.0, "r²SCAN": 3.3, "PBEsol": 3.1, "LDA": 4.1}, "r²SCAN+rVV10": {"tetragonal_minimum": "yes", "anions'_mean_travel_against_the_cations_A": 0.506, "effective_charge_of_an_anion_over_that_travel_e": -1.97, "images": {"charge_switched_uC_per_cm2": [0.0, 6.1, 12.6, 20.0, 28.2, 41.2, 51.5, 58.9, 66.5, 74.9, 81.7, 87.4, 92.8], "energy_meV_per_formula_unit": [0.0, 7.4, 22.5, 35.4, 39.3, 34.6, 34.1, 37.1, 33.7, 22.9, 10.1, 4.0], "largest_force_left_eV_per_A": 0.03}}, "top": {"r²SCAN+rVV10": {"a_b_c_A": [5.166, 5.06, 5.063], "volume_per_cation_site_A3": 33.09, "by_element": {"Mg": {"coordination": 5.0, "bond_A": 2.1, "bader_charge_e": 1.77}, "Hf": {"coordination": 6.5, "bond_A": 2.129, "bader_charge_e": 2.73}, "Zr": {"coordination": 6.4, "bond_A": 2.134, "bader_charge_e": 2.69}, "O": {"coordination": 3.3, "bond_A": 2.129, "bader_charge_e": -1.37}}, "mean_anion_shifts_from_fluorite_A": {"tetragonal_along_a": 0.255, "polar_along_c": 0.087, "antipolar_along_c": 0.079}}, "gap_eV": {"r²SCAN+rVV10": 4.52, "HSE06": 5.66}}}, "with the layers changing roles": {"motion": "The spacer layers turn polar as the polar ones turn into spacers. Halfway is the Pbcn structure, or the tetragonal one where the antipolar shift vanishes.", "barrier_meV_per_formula_unit": {"r²SCAN+rVV10": 59.1, "r²SCAN": 58.5, "HSE06": 57.2}, "polarisation_uC_per_cm2": {"r²SCAN+rVV10": 45.6, "r²SCAN": 44.1, "PBEsol": 46.2, "LDA": 48.1}, "steepest_slope_as_a_field_there_and_back_MV_per_cm": {"r²SCAN": [12.3, 6.9], "PBEsol": [11.5, 6.2], "LDA": [10.9, 4.6]}, "reversed_state's_energy_meV_per_formula_unit": {"r²SCAN+rVV10": 38.6, "r²SCAN": 36.9, "PBEsol": 37.8, "LDA": 42.1}, "no_field": "In r²SCAN+rVV10 the band takes another way, or is too irregular for one.", "antipolar_shift_near_halfway_A": {"r²SCAN+rVV10": 0.01, "r²SCAN": 0.0, "PBEsol": 0.0, "LDA": 0.0}, "r²SCAN+rVV10": {"anions'_mean_travel_against_the_cations_A": 0.498, "effective_charge_of_an_anion_over_that_travel_e": -1.96, "images": {"charge_switched_uC_per_cm2": [0.0, 1.0, 0.0, 1.2, 3.1, 5.1, 2.4, 1.8, 2.9, 4.4, 7.1, 11.5, 17.5, 25.7, 34.6, 44.4, 57.7, 65.1, 71.2, 77.3, 83.1, 87.4, 91.3], "energy_meV_per_formula_unit": [0.0, 0.5, 0.0, 0.4, 2.1, 5.3, 1.4, 1.1, 1.9, 4.2, 9.7, 20.4, 33.8, 43.7, 44.1, 40.2, 46.8, 56.3, 59.2, 55.0, 48.2, 42.4, 38.6], "largest_force_left_eV_per_A": 0.08}}, "top": {"r²SCAN+rVV10": {"a_b_c_A": [5.189, 5.062, 5.062], "volume_per_cation_site_A3": 33.24, "by_element": {"Mg": {"coordination": 4.9, "bond_A": 2.101, "bader_charge_e": 1.77}, "Hf": {"coordination": 6.3, "bond_A": 2.121, "bader_charge_e": 2.73}, "Zr": {"coordination": 6.3, "bond_A": 2.127, "bader_charge_e": 2.68}, "O": {"coordination": 3.3, "bond_A": 2.124, "bader_charge_e": -1.37}}, "mean_anion_shifts_from_fluorite_A": {"tetragonal_along_a": 0.277, "polar_along_c": -0.132, "antipolar_along_c": 0.11}}, "gap_eV": {"r²SCAN+rVV10": 4.36, "HSE06": 5.49}}}, "across the cation planes": {"motion": "The threefold oxygens go on through a plane of cations, by the Pbcm structure. That moves charge the opposite way to the other two routes.", "barrier_meV_per_formula_unit": {"r²SCAN+rVV10": 160.1, "r²SCAN": 168.9, "PBEsol": 158.3, "LDA": 156.8, "HSE06": 184.5}, "polarisation_uC_per_cm2": {"r²SCAN+rVV10": 69.3, "r²SCAN": 69.8, "PBEsol": 68.8, "LDA": 69.1}, "steepest_slope_as_a_field_there_and_back_MV_per_cm": {"r²SCAN+rVV10": [21.4, 15.7], "r²SCAN": [21.8, 16.6], "PBEsol": [21.4, 16.4], "LDA": [23.0, 16.7]}, "reversed_state's_energy_meV_per_formula_unit": {"r²SCAN+rVV10": 13.9, "r²SCAN": 14.0, "PBEsol": 13.6, "LDA": 14.2}, "r²SCAN+rVV10": {"anions'_mean_travel_against_the_cations_A": 0.741, "effective_charge_of_an_anion_over_that_travel_e": -2.0, "images": {"charge_switched_uC_per_cm2": [0.0, 8.6, 19.1, 32.2, 47.5, 65.0, 85.1, 103.4, 118.8, 130.5, 138.6], "energy_meV_per_formula_unit": [0.0, 14.5, 59.7, 109.8, 147.2, 160.0, 145.9, 106.8, 57.8, 24.9, 13.9], "largest_force_left_eV_per_A": 0.05}}, "top": {"r²SCAN+rVV10": {"a_b_c_A": [5.245, 4.976, 5.005], "volume_per_cation_site_A3": 32.65, "by_element": {"Mg": {"coordination": 5.4, "bond_A": 2.078, "bader_charge_e": 1.76}, "Hf": {"coordination": 6.1, "bond_A": 2.109, "bader_charge_e": 2.71}, "Zr": {"coordination": 6.1, "bond_A": 2.125, "bader_charge_e": 2.67}, "O": {"coordination": 3.1, "bond_A": 2.102, "bader_charge_e": -1.36}}, "mean_anion_shifts_from_fluorite_A": {"tetragonal_along_a": 0.327, "polar_along_c": 0.583, "antipolar_along_c": 0.583}}, "gap_eV": {"r²SCAN+rVV10": 3.9, "HSE06": 4.96}}}}, "easiest_uniform_route": {"r²SCAN+rVV10": "by the tetragonal structure", "r²SCAN": "by the tetragonal structure", "PBEsol": "by the tetragonal structure", "LDA": "by the tetragonal structure", "HSE06": "by the tetragonal structure"}, "lowest_free_path_found": {"search": "PET-MAD relaxed 14 paths, towards 3 reversed states. The one that was kept, by its r²SCAN+rVV10 top, began as the route by the tetragonal structure, taken as a moving front. It has 2 high summits in PET-MAD, of which r²SCAN+rVV10 refined 2.", "barrier_meV_per_formula_unit": {"r²SCAN+rVV10": 33.6, "r²SCAN": 32.4, "PBEsol": 30.2, "LDA": 27.7, "HSE06": 28.8}, "r²SCAN+rVV10": {"barrier_eV_per_cell": 1.08, "barrier_over_the_lowest_uniform_one": 0.85, "rows_of_oxygen_at_the_top": {"under a fifth of the way": 0, "on their way": 7, "over four fifths of the way": 1}}, "top": {"r²SCAN+rVV10": {"a_b_c_A": [5.186, 5.06, 5.07], "volume_per_cation_site_A3": 33.26, "by_element": {"Mg": {"coordination": 5.0, "bond_A": 2.098, "bader_charge_e": 1.77}, "Hf": {"coordination": 6.5, "bond_A": 2.128, "bader_charge_e": 2.73}, "Zr": {"coordination": 6.3, "bond_A": 2.127, "bader_charge_e": 2.69}, "O": {"coordination": 3.3, "bond_A": 2.128, "bader_charge_e": -1.37}}, "mean_anion_shifts_from_fluorite_A": {"tetragonal_along_a": 0.262, "polar_along_c": -0.105, "antipolar_along_c": -0.111}}, "gap_eV": {"r²SCAN+rVV10": 4.64, "HSE06": 5.78}}}, "changes": {"from": "Hf0.75Zr0.25O2, stress-free", "the barrier to uniform reversal by the tetragonal structure, in meV per formula unit": {"r²SCAN+rVV10": -34.1, "r²SCAN": -30.7, "PBEsol": -31.6, "LDA": -34.9, "HSE06": -31.7, "methods_agree_on_the_sign": "yes"}, "the barrier to uniform reversal with the layers changing roles, in meV per formula unit": "Not compared, as the two cases' bands pass by different structures halfway.", "the barrier to uniform reversal across the cation planes, in meV per formula unit": {"r²SCAN+rVV10": 2.3, "r²SCAN": -2.7, "PBEsol": -3.0, "LDA": -0.3, "HSE06": -6.2, "methods_agree_on_the_sign": "no"}, "the barrier on the lowest free path found, in meV per formula unit": {"methods_agree_on_the_sign": "yes", "note": "The two paths lead to different reversed states, by different routes, which the methods can rank differently."}, "the polarisation that reverses by the tetragonal structure, in μC/cm²": {"r²SCAN+rVV10": -7.4, "r²SCAN": -6.8, "PBEsol": -7.4, "LDA": -8.0, "methods_agree_on_the_sign": "yes"}, "the polarisation that reverses across the cation planes, in μC/cm²": {"r²SCAN+rVV10": 1.5, "r²SCAN": 0.9, "PBEsol": 1.5, "LDA": 2.0, "methods_agree_on_the_sign": "yes"}}, "r²SCAN+rVV10_structure_at_the_top_by_the_tetragonal_structure": {"cell_A": [[10.332, 0.0, 0.0], [0.0, 10.121, 0.0], [0.0, 0.0, 10.126]], "fractional_positions": {"Mg": "0.0167 0.0360 0.0061; 0.2374 0.4922 0.2708", "Hf": "0.9994 0.0073 0.5116; 0.9900 0.2428 0.7642; 0.0045 0.4937 0.5112; 0.9872 0.7348 0.2703; 0.2464 0.0024 0.7659; 0.2624 0.2514 0.0147; 0.2502 0.2457 0.5153; 0.2410 0.5007 0.7575; 0.2484 0.7459 0.4959; 0.5102 0.0026 0.0123; 0.4899 0.2610 0.2686; 0.4912 0.2475 0.7550; 0.5033 0.4932 0.0172; 0.5047 0.5095 0.5064; 0.4815 0.7388 0.2555; 0.4873 0.7410 0.7521; 0.7584 0.0000 0.2526; 0.7357 0.0120 0.7585; 0.7600 0.2449 0.0131; 0.7544 0.2486 0.5055; 0.7437 0.5089 0.7652; 0.7402 0.7400 0.0263; 0.7522 0.7540 0.5140", "Zr": "0.0028 0.2481 0.2614; 0.0136 0.5072 0.0138; 0.0041 0.7409 0.7450; 0.2601 0.0082 0.2668; 0.2579 0.7445 0.9976; 0.5098 0.0065 0.5051; 0.7501 0.4922 0.2605", "O": "0.1544 0.1225 0.1399; 0.1104 0.1188 0.3905; 0.1381 0.1238 0.6402; 0.1164 0.1534 0.8867; 0.0964 0.3917 0.1560; 0.1465 0.3717 0.4088; 0.0860 0.3852 0.6619; 0.1731 0.4018 0.9181; 0.1230 0.6753 0.1281; 0.0995 0.6197 0.3892; 0.1425 0.6278 0.6311; 0.1081 0.6292 0.8770; 0.1472 0.8630 0.3518; 0.0972 0.8732 0.6224; 0.1281 0.8877 0.8974; 0.4094 0.1224 0.1452; 0.3598 0.1241 0.3951; 0.3918 0.1093 0.6445; 0.3562 0.1105 0.8975; 0.3538 0.3745 0.1531; 0.4033 0.3638 0.4162; 0.3326 0.3520 0.6630; 0.4161 0.3551 0.9059; 0.3908 0.6312 0.1158; 0.3530 0.6203 0.3746; 0.3873 0.6152 0.6268; 0.3569 0.6172 0.8724; 0.3358 0.8755 0.1364; 0.4006 0.8724 0.3928; 0.3354 0.8562 0.6495; 0.4098 0.8666 0.8928; 0.6579 0.1130 0.1243; 0.6093 0.1380 0.3798; 0.6382 0.1408 0.6318; 0.6044 0.1334 0.8819; 0.6040 0.3709 0.1494; 0.6498 0.3908 0.4060; 0.5820 0.4007 0.6632; 0.6682 0.3937 0.9110; 0.6342 0.6184 0.1478; 0.6011 0.6483 0.3962; 0.6433 0.6393 0.6439; 0.6007 0.6365 0.8956; 0.5991 0.8709 0.1519; 0.6642 0.8994 0.4096; 0.5912 0.8910 0.6567; 0.6818 0.8949 0.9132; 0.9042 0.1166 0.1449; 0.8572 0.1182 0.3907; 0.8877 0.1183 0.6375; 0.8599 0.1145 0.8880; 0.8485 0.3563 0.1554; 0.8976 0.3670 0.4000; 0.8324 0.3637 0.6552; 0.9136 0.3732 0.9021; 0.8823 0.6085 0.1384; 0.8502 0.6236 0.3863; 0.8928 0.6153 0.6335; 0.8566 0.6535 0.8837; 0.8647 0.8606 0.1424; 0.9043 0.8642 0.4075; 0.8463 0.8646 0.6734"}}, "run_times": ["tighter r²SCAN+rVV10 relaxations of the phases in our DFT code, 15 runs (94 atoms): 67 to 103 s each on 8 vCPUs (AMD EPYC 9755, Intel Xeon 6975P-C).", "one route's r²SCAN+rVV10 relaxations and elastic bands in our DFT code, with starts and steps from PET-MAD, 3 runs (94 atoms): 937 to 2,647 s each on 8 vCPUs (AMD EPYC 9755).", "a search for paths with PET-MAD, and its r²SCAN+rVV10 saddles in our DFT code, 2 runs (94 atoms): 1,158 to 2,216 s each on 16 vCPUs (Intel Xeon 6975P-C, Intel Xeon Platinum 8488C).", "r²SCAN+rVV10 single points in our DFT code, with a search for lower electronic states and Bader charges (94 atoms): 1,656 s on 8 vCPUs (AMD EPYC 9755).", "the phases, bands and saddle relaxed again in r²SCAN, in our DFT code, with steps from PET-MAD (94 atoms): 1,994 s on 8 vCPUs (AMD EPYC 9755).", "tighter r²SCAN relaxations of the phases in our DFT code (94 atoms): 413 s on 8 vCPUs (AMD EPYC 9755).", "r²SCAN single points in our DFT code, with a search for lower electronic states (94 atoms): 944 s on 8 vCPUs (AMD EPYC 9755).", "the phases, bands and saddle relaxed again in PBEsol, in our DFT code, with steps from PET-MAD (94 atoms): 1,742 s on 8 vCPUs (AMD EPYC 9755).", "tighter PBEsol relaxations of the phases in our DFT code (94 atoms): 343 s on 8 vCPUs (AMD EPYC 9755).", "PBEsol single points in our DFT code, with a search for lower electronic states (94 atoms): 197 s on 8 vCPUs (AMD EPYC 9755).", "the phases, bands and saddle relaxed again in LDA, in our DFT code, with steps from PET-MAD (94 atoms): 2,422 s on 8 vCPUs (AMD EPYC 9755).", "tighter LDA relaxations of the phases in our DFT code (94 atoms): 203 s on 8 vCPUs (AMD EPYC 9755).", "LDA single points in our DFT code, with a search for lower electronic states (94 atoms): 185 s on 8 vCPUs (AMD EPYC 9755).", "HSE06 single points in our DFT code, with a search for lower electronic states (94 atoms): 77 s on one H100.", "r²SCAN+rVV10 single points in our DFT code, with a search for lower electronic states and Berry phases (94 atoms): 3,007 s on 8 vCPUs (AMD EPYC 9755).", "r²SCAN single points in our DFT code, with a search for lower electronic states and Berry phases (94 atoms): 3,580 s on 8 vCPUs (AMD EPYC 9755).", "PBEsol single points in our DFT code, with a search for lower electronic states and Berry phases (94 atoms): 725 s on 8 vCPUs (AMD EPYC 9755).", "LDA single points in our DFT code, with a search for lower electronic states and Berry phases (94 atoms): 693 s on 8 vCPUs (AMD EPYC 9755).", "r²SCAN+rVV10 single points in our DFT code, with a search for lower electronic states, 2 runs (94 atoms): 345 to 373 s each on 8 vCPUs (AMD EPYC 9755, Intel Xeon 6975P-C)."]}